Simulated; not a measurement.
{"formula": "Ba5TeS4", "space_group": "C2/m", "property": "relaxed structure and formation energy", "method": {"name": "r²SCAN+rVV10", "program": "dft", "known_error": "On compounds with a large volume per atom in our tests, it missed measured formation enthalpies by 0.06 eV per atom and volumes by 1.7% on average. Its competing phases and elements may have used any of our builds. Put on one zero, their energies agreed within 0.13 meV per atom in nine of ten, but about one magnetic run in fifty ended in another state."}, "notes": ["A learned potential took the relaxation's first steps, and DFT finished it. No distortion of lower symmetry was looked for, except any that an order of spins or orbitals brings, so the crystal may be unstable against one.", "The values with spin–orbit coupling rest on a further run, with no atom moved. All the others leave it out.", "The hull is built from a list of measured and predicted phases of these elements, in the same method. Most of those were relaxed by a learned potential and then loosely by DFT, which in a few left the potential's cell as it was.", "A label such as Ba1 counts that element's sites, in the structure's order.", "The formation energy is relative to bcc Ba, trigonal Te and orthorhombic S₈.", "Our list of phases has no other structure of this formula, so none was compared.", "The gap in r²SCAN+rVV10 is typically 20 to 30% too narrow, by our tests.", "With spin–orbit coupling a gap in r²SCAN+rVV10 is usually too narrow, so it needn't be nearer the real one than the gap without."], "values": {"formation_energy_eV_per_atom": -2.354, "energy_above_hull_meV_per_atom": 28, "cohesive_energy_eV_per_atom": 4.95, "band_gap_eV": 2.0, "gap_is_direct": false, "least_direct_gap_eV": 2.15, "density_g_per_cm3": 4.53, "volume_Å3_per_atom": 34.59, "magnetic_order": "none", "formation_energy_with_spin_orbit_eV_per_atom": -2.353, "band_gap_with_spin_orbit_eV": 1.89, "least_direct_gap_with_spin_orbit_eV": 2.05, "dimensions_of_bonding": 3, "is_polar": false, "nearest_neighbours_Å": {"Ba–S": 3.17, "Ba–Te": 3.37}, "neighbours": {"Ba1": "6 S at 3.23 Å [BaS₆ octahedron]", "Ba2": "5 S (1 at 3.17, 2 at 3.23 and 2 at 3.25 Å) and 1 Te at 3.37 Å [BaS₅Te octahedron]", "Ba3": "4 S (2 at 3.17, 1 at 3.24 and 1 at 3.31 Å) and 2 Te at 3.41 Å [BaS₄Te₂ octahedron, angles 85 to 94°]", "Te": "6 Ba (2 at 3.37 and 4 at 3.41 Å)", "S1": "6 Ba (2 at 3.17, 3 at 3.23 and 1 at 3.31 Å)", "S2": "6 Ba at 3.17 to 3.25 Å"}, "lowest_mixture_of_other_formulas": [{"formula": "BaS", "space_group": "Fm-3m", "share_of_atoms": 0.8, "formation_energy_eV_per_atom": -2.448, "structure_is_from": "the Materials Project"}, {"formula": "BaTe", "space_group": "Fm-3m", "share_of_atoms": 0.2, "formation_energy_eV_per_atom": -2.114, "structure_is_from": "the Materials Project"}], "energy_above_that_mixture_meV_per_atom": 28}, "structure": {"cell": {"a": 15.266, "b": 4.602, "c": 11.308, "beta": 119.46}, "sites": [["Ba", "2a", 0, 0, 0], ["Ba", "4i", 0.2048, 0, 0.8124], ["Ba", "4i", 0.3913, 0, 0.6101], ["Te", "2c", 0, 0, 0.5], ["S", "4i", 0.2019, 0, 0.2937], ["S", "4i", 0.4029, 0, 0.0996]], "relaxed_in": "r²SCAN+rVV10", "before_relaxation": {"source": "a calculated one from the Alexandria database", "space_group": "C2/m", "cell": {"a": 15.439, "b": 4.644, "c": 11.44, "beta": 119.48}, "sites": [["Ba", "2a", 0, 0, 0], ["Ba", "4i", 0.2049, 0, 0.812], ["Ba", "4i", 0.392, 0, 0.6108], ["Te", "2c", 0, 0, 0.5], ["S", "4i", 0.2012, 0, 0.2938], ["S", "4i", 0.4023, 0, 0.0991]]}}, "notes_on_the_results": {"notes": ["Through its 6 S, Ba1 shares edges with 12 Ba, and corners with 6 Ba (Ba–S–Ba 173 to 177°). Through its 1 Te and 5 S, Ba2 shares edges with 12 Ba, and corners with 6 Ba (Ba–S/Te–Ba 177 to 180°). Through its 2 Te and 4 S, Ba3 shares edges with 12 Ba, and corners with 6 Ba (Ba–S/Te–Ba 173 to 180°).", "The relaxed crystal is itself among the listed phases, one from Alexandria.", "No moments survive from a start with parallel spins.", "The band gap is indirect, from Γ to the zone-boundary point k = (0.5, 0.5, 0). The least direct gap lies at the zone-boundary point k = (1, 0, 0). Here k is in the reciprocal axes of the conventional cell."]}, "run_times": {"relaxation_and_ground_state": ["The learned potential PET-MAD, first guess at the structure, which DFT may not use (10 atoms): 11 s on 4 vCPUs (AMD EPYC).", "r²SCAN+rVV10 single point, 3 runs (10 atoms): from 8 s (24 k-points) to 22 s (108 k-points) on 4 vCPUs (AMD EPYC), summing to 44 s.", "r²SCAN+rVV10 relaxation (10 atoms, 30 k-points, 4 steps): 7 s on 16 vCPUs (AMD EPYC).", "r²SCAN+rVV10 single point with band energies (10 atoms, 30 k-points, bands at 64 k-points): 8 s on 16 vCPUs (AMD EPYC).", "r²SCAN+rVV10 single point with band energies (10 atoms, 30 k-points, bands at 32 k-points): 16 s on 4 vCPUs (AMD EPYC).", "r²SCAN+rVV10+SOC single point with band energies, 2 runs (10 atoms, 24 k-points): 9 s (bands at 11 k-points) and 12 s (with a search for the band edges over many further k-points) on 16 vCPUs (AMD EPYC).", "Together these used 14 vCPU-minutes."]}}